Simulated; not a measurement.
{"formula": "Mg2Ir2Si3", "space_group": "C2/m", "property": "Mössbauer parameters", "of": {"nucleus": "193Ir"}, "method": {"name": "r²SCAN", "program": "dft", "known_error": "These runs use's own PAW data, which differ from the ground state's."}, "notes": ["Spin–orbit coupling is left out, which can move the gradients at and beside Ir. In our tests it moved some heavy elements' by next to nothing, and Bi's in Bi₂Se₃ by over half."], "structure": {"cell": {"a": 9.3, "b": 3.864, "c": 6.638, "beta": 114.01}, "sites": [["Mg", "4i", 0.3379, 0, 0.1983], ["Ir", "4i", 0.3712, 0, 0.7808], ["Si", "2a", 0, 0, 0], ["Si", "4i", 0.1257, 0, 0.4573]], "relaxed_in": "r²SCAN", "starting_structure": "a calculated one from the Alexandria database"}, "values": {"sites": {"Ir": {"isomer_shift_mm_per_s": 0.7, "quadrupole_splitting_mm_per_s": -1.74, "Vzz_1e21_V_per_m2": -10.6, "asymmetry": 0.62, "Vzz_axis": "towards a neighbouring Si"}}}, "ground_state": {"method": "r²SCAN", "program": "dft", "energy_above_hull_meV_per_atom": 66, "magnetic_order": "none"}, "notes_on_the_results": {"notes": ["The parameters are for atoms at rest. Velocities are for the γ ray of 73 keV. The splitting has the sign of eQVzz, for the ground level's tabulated quadrupole moment Q of +751 mb (Stone, IAEA, INDC(NDS)-0833, 2021).", "By Löwdin's projections in the DFT code, Ir's d orbitals hold 8.33 electrons, and dxy + dx²−y² − (dxz + dyz)/2 − dz² is +0.08, with z along the axis of Vzz. These counts move charge from anions to cations, so they compare only between sites with like neighbours, and to about 0.03 electron. A positive imbalance makes Vzz more positive, but uneven p orbitals, which aren't counted, often outweigh it.", "The isomer shift is against Ir metal, from the density at the nucleus by a straight line that is fitted to the measured shifts of 7 sites. So few sites make the known error itself unsure, and five of them are complex ions, which we calculated in salts of our own choice."]}, "run_times": {"this_property": ["r²SCAN single point with electric field gradients (7 atoms, 3,900 k-points): 2.1 min on 4 vCPUs (Intel Xeon).", "r²SCAN single point with electric field gradients on a coarser k-mesh as a check (7 atoms, 1,760 k-points): 28 s on 4 vCPUs (Intel Xeon).", "r²SCAN single point (7 atoms, 864 k-points): 6 s on 16 vCPUs (AMD EPYC).", "Together these used 12 vCPU-minutes."]}}